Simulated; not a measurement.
{"formula": "CaMnSi", "space_group": "P4/nmm", "property": "magnetic ordering temperature, exchange couplings and magnons", "method": {"name": "r²SCAN linear response, with a classical Monte Carlo", "program": "The DFT code and UppASD 6.0.2"}, "notes": ["These values belong to the calculated collinear order, which may well not be the real one, and another order would have others.", "The spins are turned slightly, with all the electrons free to relax, and the energy is mapped on E = −Σ J e·e over pairs of unit vectors, so a positive J favours parallel spins.", "The model leaves out anisotropy, which can hold a collinear order against a small gain.", "The Curie–Weiss temperature is much rougher than an ordering temperature, and can have the wrong sign where couplings compete.", "A coupling's neighbours are the number of such pairs that an atom of its first site has, on average.", "With the same couplings, quantum spins S would have mean-field and Curie–Weiss temperatures (S + 1)/S times as large as these classical ones.", "The remaining notes are on the crystal's structure and ground state.", "r²SCAN+rVV10 can choose the wrong magnetic order, or give one to a crystal that really has none."], "caution": "Some of these results are doubtful; see the notes after them.", "structure": {"origin_choice": 2, "cell": {"a": 4.182, "c": 7.035}, "sites": [["Ca", "2c", 0.25, 0.25, 0.3331], ["Mn", "2a", 0.75, 0.25, 0], ["Si", "2c", 0.25, 0.25, 0.7903]], "relaxed_in": "r²SCAN+rVV10", "starting_structure": "a guess, made by putting other elements into a known structure and scaling its cell"}, "values": {"neel_temperature_K": null, "mean_field_temperature_K": null, "curie_weiss_temperature_K": -1880, "model_keeps_the_order": false, "magnon_bandwidth_meV": null, "mean_spins_with_what_they_induce_μB": {"Mn": 4.29}, "chief_couplings": [{"pair": "Mn–Mn", "distance_Å": 2.96, "neighbours": 4, "spins": "opposed", "J_meV": -76.9}, {"pair": "Mn–Mn", "distance_Å": 4.18, "neighbours": 4, "spins": "parallel", "J_meV": -52.4}, {"pair": "Mn–Mn", "distance_Å": 5.91, "neighbours": 4, "spins": "parallel", "J_meV": 9.0}, {"pair": "Mn–Mn", "distance_Å": 9.19, "neighbours": 8, "spins": "opposed", "J_meV": -1.2}]}, "measured": ["The measured magnetic order is antiferromagnetic, by neutron diffraction (Welter et al., Solid State Communications, 1996).", "The measured Néel temperature is about 360 K, by neutron diffraction (Welter et al., Solid State Communications, 1996).", "A real order can be non-collinear, or repeat over a longer distance than any of the few arrangements that are calculated."], "ground_state": {"method": "r²SCAN+rVV10", "program": "dft", "energy_above_hull_meV_per_atom": 0, "magnetic_order": "antiferromagnetic"}, "notes_on_the_results": {"notes": ["In this calculation it has a gap of only 0.09 eV. That is judged on a k-mesh, between whose points so narrow a gap may close.", "All of one atom's couplings add up to: Mn +137 meV. In such a sum each counts as positive where it favours this order. The model fades them out between 7 and 14 Å, and each sum is of the faded ones, though the chief couplings are given whole. In the model, parallel spins lie 311 meV per spin above this order, with the structure held.", "Cooled in UppASD, the model ends in another collinear order, 64 meV per spin below this order. That gain is 48.2% of the cooled state's energy. In that state the Mn–Mn pairs at 2.96 Å that are opposed in this order have a mean cosine of 0.00, and the Mn–Mn pairs at 4.18 Å that are parallel in this order have a mean cosine of −1.00.", "In a classical Monte Carlo (UppASD) the cooled state orders at 555 K, against 1020 K in mean field. Since that state isn't the collinear order that was calculated, neither of its temperatures is given as a value. Couplings from small turns may not hold so far from the calculated order, so they suggest only that turning some spins would lower it. In one direction its order has next to no stiffness, since its layers or chains are hardly coupled or since couplings cancel, and a lone layer or chain of such spins never quite orders. So the Monte Carlo's figure is only an estimate: the temperature at which the order spreads across the finite sample that was simulated, or across one of its layers. Whether and where the real crystal orders would depend on its anisotropy and on quantum fluctuations, which are left out.", "The response is on a k-mesh of 128 points, with a smearing of 0.05 eV. The DFT code warned that this smearing is too wide for a gap on that mesh, so the couplings may be far from those at 0 K. The DFT code warned that this mesh is coarse for partly filled bands, so the couplings may be far off.", "For Cr, Mn, Fe and Ni, r²SCAN's couplings are usually too strong (judging by Alaei et al., arXiv:2504.15764). Classical spins order too low, which partly hides that in the temperature.", "The remaining notes are on the crystal's structure and ground state.", "The crystal's strongest bonds, judged by their lengths, formed layers before its relaxation, and now form a three-dimensional network.", "Calculated moments can open a gap as narrow as this crystal's in one that is really a metal, as r²SCAN's do in TaSe₂, though a real gap may also be wider."]}, "run_times": {"this_property": ["r²SCAN single point (12 atoms, 64 k-points, spin-polarised, light settings): 10 s on 4 vCPUs (AMD EPYC).", "r²SCAN single point with exchange couplings (12 atoms, 128 k-points, spin-polarised): 2.1 min on 16 vCPUs (Intel Xeon).", "UppASD, classical Heisenberg Monte Carlo temperature scan with the model's ground state (4 spins and 332 couplings per cell, supercells of some thousands of spins): 7.4 min on 2 vCPUs (AMD EPYC).", "Together these used 48 vCPU-minutes."]}}